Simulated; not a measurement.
{"formula": "Fe4CuZn5", "space_group": "P4/mmm", "property": "magnetocrystalline anisotropy and orbital moments", "method": {"name": "r²SCAN with spin–orbit coupling, in the projected form, by second variation, summed by tetrahedra", "program": "dft", "known_error": "On 20 ferromagnetic metals in our tests, given their measured structures and orders, it had the measured easy direction for 16 and the anisotropy constant within a factor of two for 10, but another order can reverse its sign. r²SCAN has no unique form for spins that can tilt. On 60 random magnets with small cells, in the DFT code but with smearing, older PAW data and coarser k-meshes, the spin–orbit part in its multicollinear form, which we trust less, differed from the projected form's by a median of 21%, and had the other sign for 6. In the projected form, second variation came within 10% of self-consistent runs for 56 of the 58 of those that had both."}, "notes": ["The anisotropy is for 0 K, and includes the dipolar energy. We haven't tested the orbital moments against measurements.", "The remaining notes are on the crystal's structure and ground state.", "r²SCAN puts the magnetic metals Cr, Fe and Co too low in energy beside many of their compounds, so one that has been made can seem unstable, most of all where that element is among its competing phases.", "r²SCAN can give a metal moments that are too large, or that the real one lacks, and can choose the wrong order."], "caution": "The crystal's structure or ground state is in some doubt; see the notes after the results.", "structure": {"cell": {"a": 2.552, "c": 19.193}, "sites": [["Fe", "2g", 0, 0, 0.1979], ["Fe", "2g", 0, 0, 0.3994], ["Cu", "1a", 0, 0, 0], ["Zn", "1d", 0.5, 0.5, 0.5], ["Zn", "2h", 0.5, 0.5, 0.0981], ["Zn", "2h", 0.5, 0.5, 0.2988]], "relaxed_in": "r²SCAN", "starting_structure": "a calculated one from the Alexandria database"}, "values": {"anisotropy_constant_MJ_per_m3": -0.076, "anisotropy_energy_meV_per_magnetic_atom": -0.015, "easy_plane_at_right_angles_to": "c", "direction_is_clear_of_the_k_point_error": true, "orbital_moments_μB": {"spins along c": {"Fe1": 0.05, "Fe2": 0.05, "Zn1": -0.001, "Zn3": -0.001}, "spins along a": {"Fe1": 0.062, "Fe2": 0.063, "Zn1": -0.003, "Zn3": -0.003}}}, "ground_state": {"method": "r²SCAN", "program": "dft", "energy_above_hull_meV_per_atom": 22, "magnetic_order": "antiferromagnetic", "kind_of_order_is_decided_in_this_method": false}, "notes_on_the_results": {"notes": ["In the calculated order, spins are parallel out to 7.22 Å, and opposed in all of the Fe1–Fe1 pairs at 7.60 Å and in none at 7.66 Å. An element's sites are numbered as they come in the structure. The real crystal's pattern can be another.", "Spin–orbit coupling is added to the collinear state by second variation. In r²SCAN the spin moments within atomic spheres are Fe1 ±2.73, Fe2 ±2.72, Zn1 ±0.08, Zn2 ±0.05, Zn3 ±0.08 μB.", "The spins lie in the plane at right angles to c. Along c they cost 0.0149 meV per magnetic atom more, so K = −0.076 MJ/m³, to within about 0.010 from the k-points and how they are summed.", "In meV per magnetic atom, the energy along a less that along c is made of +0.132 from spin–orbit coupling in second variation with smearing, +0.002 from removing the smearing and −0.148 from the dipolar fields between the atoms (without a sample's shape). Half the change in each element's spin–orbit energy is Fe +0.091, Cu −0.002, Zn +0.039. That splits what two elements cause together equally between them, and would add up to the first part if second order were exact.", "Orbital moments are means over a site's atoms, projected on orthogonalised (Löwdin) atomic orbitals, in second variation, and positive where parallel to the atom's spin.", "The dipolar part is summed over the spin density of the run without spin–orbit coupling. It leaves out each atom's field on itself, taking an atom to be all the points that lie nearest to it. With touching spheres as the atoms, it would be −0.147 meV per magnetic atom, in place of −0.148.", "In its projected form, r²SCAN sees the spin density only along the direction that is being tested, so a tilt of the spins away from that direction has no exchange field.", "The finest k-mesh has 1,800 points. The directions' energies are summed on it by tetrahedra, which have no smearing but converge more slowly with the k-mesh. The density, the spin and orbital moments and the elements' shares have a Gaussian smearing of 0.1 eV. The PAW data and the cutoff, of 561 eV, are the defaults of the DFT code.", "The remaining notes are on the crystal's structure and ground state.", "The magnetic order is undecided, since the lowest states are too close to rank with confidence."]}, "run_times": {"this_property": ["r²SCAN single point (20 atoms, 225 k-points, spin-polarised): 38 s on 8 vCPUs (Intel Xeon).", "NumPy and SciPy, dipolar sum over the spin density: 15 s on 8 vCPUs (Intel Xeon).", "r²SCAN single point with force-theorem magnetic anisotropy, continued from the converged state, 2 runs (20 atoms, 225 k-points, spin-polarised): 2.0 min and 8.3 min (1,800-point k-mesh for the non-self-consistent bands) on 8 vCPUs (Intel Xeon).", "Together these used 89 vCPU-minutes."]}}